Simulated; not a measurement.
{"formula": "BiAsS3", "space_group": "Pnma", "property": "refractive index and optical absorption", "method": {"name": "r²SCAN with spin–orbit coupling, by independent particles, with the shift that would give HSE06's gap without the coupling, and without excitons, local fields or phonons", "program": "dft", "known_error": "In our tests it missed 15 measured gaps of compounds of Tl, Pb or Bi by 0.4 eV on average, mostly too low, and eight refractive indices were 4% too high."}, "notes": ["Each transition is smeared by 0.1 eV, which limits how well an onset is placed.", "Local fields, which are strong in a molecule or a molecular ion, would lower the index most along its bonds, and can halve the birefringence.", "The remaining notes are on the crystal's structure and ground state.", "The ground state's two gaps alone don't show whether spin–orbit coupling has inverted the bands.", "Without spin–orbit coupling, the gap in r²SCAN+rVV10 of a compound of Pb, Bi or Po can be far wider than the real one, as it is in PbTe and Bi₂Te₃.", "With spin–orbit coupling a gap in r²SCAN+rVV10 is usually too narrow, unless the bands are inverted, so it needn't be nearer the real one than the gap without."], "values": {"refractive_index_at_long_wavelengths": 3.54, "electronic_permittivity": 12.6, "refractive_index_at_589_nm": 3.92, "refractive_index_at_589_nm_by_polarisation": {"along a": 3.86, "along b": 3.99, "along c": 3.93}, "birefringence_at_long_wavelengths": 0.108, "birefringence_at_589_nm": 0.137, "abbe_number": null, "onset_of_direct_absorption_at_1_per_μm_eV": 0.82, "onset_above_band_gap_eV": 0.19, "onset_of_direct_absorption_at_10_per_μm_eV": 1.59, "direct_absorption_at_589_nm_per_μm": 27, "efficiency_of_an_ideal_solar_cell_0.5_μm_thick_by_direct_absorption_percent": 18.1}, "structure": {"cell": {"a": 7.889, "b": 9.791, "c": 6.417}, "sites": [["Bi", "4a", 0, 0, 0], ["As", "4c", 0.0192, 0.25, 0.483], ["S", "4c", 0.1103, 0.25, 0.8186], ["S", "8d", 0.1764, 0.0733, 0.3614]], "relaxed_in": "r²SCAN+rVV10", "starting_structure": "a calculated one from the Alexandria database"}, "ground_state": {"method": "r²SCAN+rVV10", "program": "dft", "energy_above_hull_meV_per_atom": 45, "magnetic_order": "none"}, "notes_on_the_results": {"notes": ["Every transition is moved up by 0.27 eV, which without the coupling would make the least direct gap 1.18 eV, as in HSE06. The coupling narrows r²SCAN's least direct gap by 0.55 eV, to 0.36 eV, which the shift makes 0.63 eV. It narrows r²SCAN's band gap by 0.55 eV, and the same change turns the 1.18 eV in HSE06 into 0.63 eV.", "Some polarisation reaches 1 per μm at 0.78 eV, and at 0.88 eV all of them do, a spread of 0.10 eV. By axis, it is first reached at 0.88 eV along a, 0.80 eV along b and 0.78 eV along c.", "Up to 8 eV, the mean ε₂, smoothed, has a peak of 12 at 2.7 eV.", "Light of 589 nm lies above the direct gap, so the index there is the real part of a complex one, which we haven't tested and which can change fast with the wavelength. The mean index doesn't rise from 656 nm to 486, where it is 4.04 and 3.67, so it has no Abbe number.", "Sunlight (AM1.5G) offers 61.4 mA/cm² above the band gap of 0.63 eV, of which a film 500 nm thick on a mirror, with no reflection at its front, absorbs 55.8. With only the radiative loss of a perfect absorber with that gap, a film's efficiency would be 18.1%.", "Without the coupling, by the same functional and shift, absorption would reach 1 per μm at 1.64 eV, which is 0.46 eV above its band gap of 1.18 eV; the spread between polarisations would be 0.43 eV; at 589 nm the absorption would be 6.8 per μm and the index 4.21; a film's efficiency would be 20.4%.", "HSE06's own gap with the coupling is 0.52 eV, where this spectrum takes 0.63.", "The remaining notes are on the crystal's structure and ground state.", "The crystal's relaxation began in space group Pna2_1 with 20 atoms in the primitive cell, and ended within 0.03 Å of the higher symmetry of space group Pnma."]}, "run_times": {"this_property": ["r²SCAN single point, 2 runs (20 atoms): 15 s (24 k-points) and 41 s (72 k-points) on 4 vCPUs (AMD EPYC).", "r²SCAN single point with band energies (20 atoms, 54 k-points, bands at 72 k-points): 24 s on 16 vCPUs (AMD EPYC).", "r²SCAN single point with band energies (20 atoms, 54 k-points, bands at 4 k-points): 32 s on 4 vCPUs (AMD EPYC).", "HSE06 single point with band energies (20 atoms, 54 k-points, bands at 3 k-points): 66 s on 32 vCPUs (AMD EPYC).", "r²SCAN+SOC single point with band energies (20 atoms, 36 k-points, with a search for the band edges over many further k-points): 32 s on 16 vCPUs (AMD EPYC).", "r²SCAN+SOC ground state and band symmetries (20 atoms, 4×4×4 k-mesh): 3.5 min on 16 vCPUs (AMD EPYC).", "r²SCAN+SOC single point with independent-particle optics (20 atoms, 96 k-points, 768-point k-mesh for the optics, 182 empty bands): 50 min on 32 vCPUs (AMD EPYC).", "r²SCAN single point with independent-particle optics (20 atoms, 96 k-points, 768-point k-mesh for the optics, 91 empty bands): 6.8 min on 16 vCPUs (AMD EPYC).", "r²SCAN single point with independent-particle optics (20 atoms, 72 k-points, 91 empty bands): 23 min on 4 vCPUs (AMD EPYC).", "Together these used 32 vCPU-hours."]}}